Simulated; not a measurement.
{"formula": "CmBr4", "space_group": "P-1", "property": "magnetic ground state among collinear orders", "method": {"name": "r²SCAN+rVV10", "program": "dft", "known_error": "On compounds of Ce, Yb and the actinides in our tests, it told rightly whether a magnet has a net moment or is an antiferromagnet in 29 of 41, and gave moments to 30 of 43 that have no magnetic order."}, "notes": ["The moments are spins alone, and a site's is that within a sphere whose radius is about 0.4 of its atom's shortest bond.", "The values with spin–orbit coupling rest on a further run, with no atom moved and the spins started along c. All the others leave it out.", "Nearly all the compounds of Cm from which the hull is built are copies of like elements' compounds, so a missing competing phase is likelier than usual.", "A partly filled 5f shell has several states in r²SCAN, and a calculation can end in one that is up to 0.1 eV per atom above the lowest, with another gap and another ranking of the magnetic orders.", "The moments on curium are the spins alone, without the orbital moment, which opposes the spin and is usually as large or larger. The real moments on curium, and their order, may be quite different, or they may vanish.", "r²SCAN puts the filled 5f levels of curium too high and the empty ones too low, so the real gap may be much wider than r²SCAN's, as it was by 1.5 to 2 eV in our tests of three dioxides."], "caution": "Some of these results are doubtful; see the notes after them.", "values": {"magnetic_order": "antiferromagnetic", "kind_of_order_is_decided_in_this_method": true, "net_moment_μB_per_formula_unit": 0.0, "site_moments_μB": {"Cm": [6.74, -6.74]}, "with_spin_orbit": {"sizes_of_spin_moments_μB": {"Cm": 6.57}}, "without_it_on_the_same_k_points": {"sizes_of_spin_moments_μB": {"Cm": 6.74}}, "list_of_orders": [{"order": "the ground state's order (spins opposed in all of the Cm–Cm pairs at 4.26 Å, all at 4.40 Å, all at 4.42 Å and all at 6.70 Å)", "energy_meV_per_magnetic_atom": -5.9}, {"order": "spins opposed in all of the Cm–Cm pairs at 4.26 Å, all at 4.40 Å, all at 4.42 Å and none at 6.70 Å", "energy_meV_per_magnetic_atom": -5.8}, {"order": "spins opposed in all of the Cm–Cm pairs at 4.26 Å, all at 4.40 Å, none at 4.42 Å and all at 6.70 Å", "energy_meV_per_magnetic_atom": -4.1}, {"order": "spins opposed in all of the Cm–Cm pairs at 4.26 Å, all at 4.40 Å, none at 4.42 Å and none at 6.70 Å", "energy_meV_per_magnetic_atom": -4.1}, {"order": "parallel spins", "energy_meV_per_magnetic_atom": 0}]}, "structure": {"cell": {"a": 7.196, "b": 7.428, "c": 7.59, "alpha": 67.28, "beta": 63.6, "gamma": 69.05}, "sites": [["Cm", "2i", 0.1616, 0.006, 0.1853], ["Br", "2i", 0.0749, 0.6966, 0.5782], ["Br", "2i", 0.1436, 0.7404, 0.0109], ["Br", "2i", 0.3362, 0.1062, 0.4724], ["Br", "2i", 0.4209, 0.2613, 0.8595]], "relaxed_in": "r²SCAN+rVV10", "starting_structure": "a guess, made by putting other elements into another crystal's structure, with its cell estimated from like compounds, by learned potentials and a fit to DFT's volumes"}, "ground_state": {"method": "r²SCAN+rVV10", "program": "dft", "energy_above_hull_meV_per_atom": 26}, "notes_on_the_results": {"notes": ["By their coarse meshes of k-points, the list's energies can be several meV off.", "Spins are opposed in all of the Cm–Cm pairs at 4.26 Å and in all at 4.40 Å. The spins form alternating (001) layers, 2.4 to 4.1 Å apart.", "This is the lowest state found from 21 collinear starts. The list's distances and energies, per Cm, are from rougher runs with fewer k-points, on the structure relaxed from parallel spins. With the two compared states relaxed and with the full k-points, this state lies 6.0 meV per Cm below parallel spins. The list leaves out further states, from −4.1 up."]}}